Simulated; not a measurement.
{"formula": "FeNiSi4", "space_group": "R-3m", "property": "relaxed structure and formation energy", "method": {"name": "r²SCAN", "program": "dft", "known_error": "On alloys and other crystals with few anions or none in our tests, it missed measured formation enthalpies by 0.05 eV per atom and volumes by 1.5% on average. Its competing phases and elements may have used any of our builds. Put on one zero, their energies agreed within 0.13 meV per atom in nine of ten, but about one magnetic run in fifty ended in another state."}, "notes": ["A learned potential took the relaxation's first steps, and DFT finished it. No distortion of lower symmetry was looked for, except any that an order of spins or orbitals brings, so the crystal may be unstable against one.", "The hull is built from a list of measured and predicted phases of these elements, in the same method. Most of those were relaxed by a learned potential and then loosely by DFT, which in a few left the potential's cell as it was.", "In our tests the cohesive energies of 22 transition metals missed by 0.4 eV per atom on average, and a compound carries its elements' errors in proportion.", "The states at the Fermi level are averaged over about 0.1 eV.", "A label such as Si1 counts that element's sites, in the structure's order.", "The formation energy is relative to ferromagnetic bcc Fe, ferromagnetic fcc Ni and diamond Si.", "Our list of phases has no other structure of this formula, so none was compared.", "r²SCAN puts the magnetic metals Cr, Fe and Co too low in energy beside many of their compounds, so one that has been made can seem unstable, most of all where that element is among its competing phases. In our tests, the formation energies of CoSb, Co₂P, Zr₂Co, HfCo₂, FeGe, FeSi and Cr₃Si lay about 0.1 to 0.2 eV per atom above measured ones, but those of Pt's alloys with Cr or Fe (CrPt₃, FePt, FePt₃ and Fe₃Pt) lay about as far below."], "values": {"formation_energy_eV_per_atom": -0.284, "energy_above_hull_meV_per_atom": 33, "cohesive_energy_eV_per_atom": 4.95, "band_gap_eV": 0.0, "states_at_fermi_level_per_eV_per_atom": 0.4, "unenhanced_sommerfeld_coefficient_mJ_per_K2_per_mol_of_atoms": 0.95, "density_g_per_cm3": 4.93, "volume_Å3_per_atom": 12.74, "magnetic_order": "none", "dimensions_of_bonding": 3, "is_polar": false, "nearest_neighbours_Å": {"Fe–Si": 2.28, "Ni–Si": 2.33}, "neighbours": {"Fe": "8 Si (2 at 2.28 and 6 at 2.30 Å) [cube]", "Ni": "8 Si (6 at 2.33 and 2 at 2.36 Å) [cube]", "Si1": "1 Fe at 2.28 Å, 3 Ni at 2.33 Å and 6 Si (3 at 2.67 and 3 at 2.72 Å)", "Si2": "3 Fe at 2.30 Å, 1 Ni at 2.36 Å and 6 Si (3 at 2.63 and 3 at 2.67 Å)"}, "shortest_distances_of_other_pairs_Å": {"Fe–Fe": 3.77, "Ni–Ni": 3.77, "Fe–Ni": 3.79}, "lowest_mixture_of_other_formulas": [{"formula": "FeSi2", "space_group": "Cmce", "share_of_atoms": 0.5, "formation_energy_eV_per_atom": -0.284, "structure_is_from": "the Materials Project"}, {"formula": "NiSi2", "space_group": "Fm-3m", "share_of_atoms": 0.5, "formation_energy_eV_per_atom": -0.351, "structure_is_from": "the Materials Project"}], "energy_above_that_mixture_meV_per_atom": 33}, "structure": {"cell": {"a": 3.774, "c": 18.591}, "sites": [["Fe", "3a", 0, 0, 0], ["Ni", "3b", 0, 0, 0.5], ["Si", "6c", 0, 0, 0.1228], ["Si", "6c", 0, 0, 0.373]], "relaxed_in": "r²SCAN", "before_relaxation": {"source": "a guess, made by putting other elements into another crystal's structure, and relaxing or resizing it with learned potentials", "space_group": "R-3m", "cell": {"a": 3.779, "c": 18.563}, "sites": [["Fe", "3a", 0, 0, 0], ["Ni", "3b", 0, 0, 0.5], ["Si", "6c", 0, 0, 0.1229], ["Si", "6c", 0, 0, 0.3724]]}}, "notes_on_the_results": {"notes": ["The relaxed crystal is itself among the listed phases, one built by analogy with a form of CoNiSi₄.", "No lower state came from starting with parallel or opposed spins."]}, "run_times": {"relaxation_and_ground_state": ["The learned potential PET-OMat, first guess at the structure, which DFT may not use (6 atoms): 8 s on 4 vCPUs (Intel Xeon).", "r²SCAN single point, 9 runs: from 5 s (6 atoms, 500 k-points, light settings) to 12 s (12 atoms, 256 k-points, spin-polarised, light settings) on 4 vCPUs (AMD EPYC), summing to 67 s.", "r²SCAN single point, 6 runs (spin-polarised, light settings): from 6 s (12 atoms, 196 k-points) to 21 s (24 atoms, 128 k-points) on 16 vCPUs (AMD EPYC), summing to 75 s.", "r²SCAN relaxation (6 atoms, 500 k-points, 5 steps): 9 s on 4 vCPUs (AMD EPYC).", "r²SCAN relaxation, 2 runs (6 atoms, 500 k-points, spin-polarised, 7 steps): 11 to 13 s each on 16 vCPUs (AMD EPYC).", "r²SCAN single point (12 atoms, 196 k-points, spin-polarised, light settings): 84 s on 4 vCPUs (AMD EPYC).", "r²SCAN single point with band energies (6 atoms, 784 k-points, bands at 300 k-points): 12 s on 4 vCPUs (AMD EPYC).", "Together these used 38 vCPU-minutes."]}}